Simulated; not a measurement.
{"formula": "Sr8P5F", "space_group": "I-4", "property": "spin–orbit splittings at the band edges", "method": {"name": "r²SCAN with spin–orbit coupling", "program": "dft", "known_error": "In our tests on 11 semiconductors with no atom heavier than tellurium, r²SCAN's split-off energies were typically 5% under the measured ones (in Carrier and Wei, arXiv:cond-mat/0403409), while its gaps are usually too narrow, and its spin splittings have had only one test against measurement (Sakano et al., arXiv:1205.3005)."}, "notes": ["The bands, and so the gap, were made self-consistent with spin–orbit coupling, with no atom moved.", "The remaining notes are on the crystal's structure and ground state.", "The gap in r²SCAN+rVV10 is typically 20 to 30% too narrow, by our tests."], "structure": {"cell": {"a": 9.104, "c": 9.268}, "sites": [["Sr", "8g", 0.0632, 0.1873, 0.3035], ["Sr", "8g", 0.0734, 0.311, 0.9264], ["P", "2a", 0, 0, 0], ["P", "8g", 0.1309, 0.2501, 0.6169], ["F", "2c", 0, 0.5, 0.25]], "relaxed_in": "r²SCAN+rVV10", "starting_structure": "a calculated one from the Alexandria database"}, "values": {"r²SCAN_gap_without_the_coupling_eV": 1.38, "r²SCAN_gap_with_the_coupling_eV": 1.37, "valence_top_at": "Γ", "conduction_bottom_at": "Γ", "valence_spin_splitting_meV": 0, "valence_spin_splitting_coefficient_α_eV_Å": "under 0.05", "conduction_spin_splitting_meV": 0, "conduction_spin_splitting_coefficient_α_eV_Å": "under 0.05"}, "ground_state": {"method": "r²SCAN+rVV10", "program": "dft", "energy_above_hull_meV_per_atom": 49, "magnetic_order": "none"}, "notes_on_the_results": {"notes": ["Without the coupling, the valence edge at Γ has three levels within 286 meV. With it, the second pair of levels there lies 32 meV lower than the first, and the third 304 meV lower. The closest fit to one threefold level has a split-off energy of 51 meV. That doesn't count as a value, since unrelated levels can fit an energy so far under their spread by chance.", "Without the coupling, the conduction edge isn't a threefold level that lies clear of the other bands, so it gets no split-off energy.", "Spins at the valence edge: the band's two branches lie within 1 meV of each other. Near Γ they have no splitting that is linear in k, or one with a coefficient under 0.05 eV Å. The fit gives about 0.005, which is too small to be resolved here.", "Spins at the conduction edge: the band's two branches lie within 1 meV of each other. Near Γ they have no splitting that is linear in k, or one with a coefficient under 0.05 eV Å. The fit gives about 0.005, which is too small to be resolved here."]}, "run_times": {"this_property": ["r²SCAN single point, 2 runs (14 atoms): 21 s (3×3×3 k-mesh) and 34 s (96 k-points) on 4 vCPUs.", "r²SCAN single point with band energies, 2 runs (14 atoms, 3×3×3 k-mesh): 11 s (bands at 3 k-points) and 58 s (bands at 44 k-points) on 4 vCPUs (Intel Xeon).", "r²SCAN+SOC single point with band energies (14 atoms, 3×3×3 k-mesh, with a search for the band edges over many further k-points): 37 s on 16 vCPUs (AMD EPYC).", "Together these used 18 vCPU-minutes."]}}